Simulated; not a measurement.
{"formula": "MgSn2Se4", "space_group": "C2", "property": "effective masses", "method": {"name": "r²SCAN+rVV10 without spin–orbit coupling or phonons, as the bare bands' conductivity masses, averaged over each edge's carriers at 300 K", "program": "The DFT code and BoltzTraP2 26.3.1", "known_error": "In our tests against HSE06 with spin–orbit coupling, r²SCAN's mean masses were 8% off for the electrons of 12 semiconductors and 13% off for the holes of nine, which were mostly too light."}, "notes": ["A carrier's mass is the harmonic mean over directions.", "The distance to the next band is the least at one k-point, among the states within 0.1 eV of the edge.", "Spin–orbit coupling on its heavy atoms can change the masses markedly.", "Coordinates of k are in the reciprocal axes of the conventional cell."], "caution": "The crystal's structure or ground state is in some doubt; see the notes after the results.", "values": {"electron_mass_mₑ": 0.93, "electron_masses_by_direction_mₑ": {"at 4° from c": 0.58, "at 4° from the normal to the bc plane": 1.2, "along b": 1.4}, "electron_density_of_states_mass_mₑ": 0.94, "effective_density_of_conduction_states_at_300_K_per_cm3": 2.3e+19, "conduction_bottom_at": "zone-boundary point k = (0, 0, 0.5)", "distance_to_the_next_conduction_band_eV": 2.05, "hole_mass_mₑ": 0.68, "hole_masses_by_direction_mₑ": {"along b": 0.39, "along a": 0.65, "normal to the ab plane": 3.5}, "hole_density_of_states_mass_mₑ": 1.2, "effective_density_of_valence_states_at_300_K_per_cm3": 3.5e+19, "valence_top_at": "near k = (0.01, 1, 0.2)", "distance_to_the_next_valence_band_eV": 0.97}, "structure": {"cell": {"a": 8.524, "b": 9.192, "c": 6.537, "beta": 126.54}, "sites": [["Mg", "2a", 0, 0, 0], ["Sn", "2a", 0, 0.444, 0], ["Sn", "2b", 0, 0.7532, 0.5], ["Se", "4c", 0.223, 0.6526, 0.9591], ["Se", "4c", 0.2285, 0.8954, 0.4506]], "relaxed_in": "r²SCAN+rVV10", "starting_structure": "a calculated one from the Alexandria database"}, "ground_state": {"method": "r²SCAN+rVV10", "program": "dft", "energy_above_hull_meV_per_atom": 130, "magnetic_order": "none"}, "notes_on_the_results": {"notes": ["The remaining notes are on the crystal's structure and ground state.", "At its size, the gap in r²SCAN+rVV10 is typically 20 to 40% too narrow, by our tests, and can be under half the real one."]}, "run_times": {"this_property": ["r²SCAN+rVV10 single point with band energies, 5 runs (7 atoms, 5×5×5 k-mesh): from 7 s (bands at 76 k-points) to 23 s (bands at 320 k-points) on 16 vCPUs (AMD EPYC), summing to 71 s.", "r²SCAN+rVV10 single point with band energies (7 atoms, 5×5×5 k-mesh, bands at 1 k-point): 13 s on 4 vCPUs (AMD EPYC).", "BoltzTraP2, band interpolation and Boltzmann transport (7 atoms, 2 bands, 567 irreducible k-points): 5 s on 4 vCPUs (AMD EPYC).", "Together these used 20 vCPU-minutes."]}}